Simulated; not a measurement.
{"formula": "MgAl10O16", "space_group": "R3m", "property": "surface energy and band edges", "of": {"face": "(1 0 -1 4)", "terminations": ["Al4O7 (out of Al4O8), with 2 Al at 1.02 Å beneath it as cut", "O (out of Al4O8), with MgAl at 0.94 Å beneath it as cut"]}, "method": {"name": "r²SCAN on a slab", "program": "dft"}, "notes": ["The cut shares one plane's atoms unevenly between the two sides, and a face that ends in a whole plane can have very different values.", "The cut breaks 15.8 Al–O (1.78 to 2.01 Å) and 3.2 Mg–O (1.92 to 1.97 Å) bonds per nm², for the two new faces together.", "The slab's two sides differ, so its energy and stress are their means, and any pair of numbers is in the order of the terminations.", "The slab is bare and stoichiometric. A learned potential (PET-OMat) chose its cut.", "The remaining notes are on the crystal's structure and ground state.", "The gap in r²SCAN is typically 20 to 30% too narrow, by our tests."], "caution": "Some of these results are doubtful; see the notes after them.", "structure": {"cell": {"a": 5.659, "c": 27.115}, "sites": [["Mg", "3a", 0, 0, 0.0002], ["Al", "3a", 0, 0, 0.1186], ["Al", "3a", 0, 0, 0.3121], ["Al", "3a", 0, 0, 0.5], ["Al", "3a", 0, 0, 0.6207], ["Al", "9b", 0.1613, 0.8387, 0.8894], ["Al", "9b", 0.168, 0.832, 0.3964], ["O", "3a", 0, 0, 0.1873], ["O", "3a", 0, 0, 0.4343], ["O", "3a", 0, 0, 0.6873], ["O", "3a", 0, 0, 0.9275], ["O", "9b", 0.1542, 0.8458, 0.2675], ["O", "9b", 0.1654, 0.8346, 0.7625], ["O", "9b", 0.1659, 0.8341, 0.5236], ["O", "9b", 0.1871, 0.8129, 0.0214]], "relaxed_in": "r²SCAN", "starting_structure": "a calculated one from the Materials Project", "slab": {"atoms": 135, "thickness_A": 19.9, "surface_cell": {"a": 5.66, "b": 11.15, "gamma": 90.0}}}, "values": {"mean_surface_energy_J_per_m2": null, "ionisation_energy_eV": null, "electron_affinity_eV": null}, "ground_state": {"method": "r²SCAN", "program": "dft", "energy_above_hull_meV_per_atom": 30, "magnetic_order": "none"}, "notes_on_the_results": {"notes": ["As cut, the slab has an electric field inside, from a polar cut or from charge that passes between its sides, and it wasn't relaxed. Another termination of this face needn't have one. Such a field tilts a slab's levels, and makes its energy depend on its thickness. So its figures are unreliable, and none is given as a value."], "on_the_method": {"known_error": "None applies, since it gives no value."}}, "run_times": {"this_property": ["The learned potential PET-OMat, first guess at the structure, which DFT may not use (27 atoms): 8 s on 4 vCPUs (Intel Xeon).", "The learned potential PET-OMat, screening and relaxations of candidate slabs, 6 runs: from 1.8 min (at most 128 atoms, 1 face) to 10 min (at most 128 atoms, 9 faces) on 16 vCPUs, summing to 27 min.", "r²SCAN single point, 19 runs: from 21 s (81 atoms, 16 k-points, cell with vacuum) to 9.4 min (162 atoms, 40 k-points, cell with vacuum) on 16 vCPUs (AMD EPYC), summing to 47 min.", "r²SCAN single point, 5 runs (27 atoms): from 11 s (48 k-points) to 41 s (64 k-points) on 4 vCPUs, summing to 2.2 min.", "r²SCAN relaxation in a fixed cell, 2 runs (4 k-points, cell with vacuum): 45 s (108 atoms, 6 steps) and 2.1 min (162 atoms, 11 steps) on 16 vCPUs (AMD EPYC).", "r²SCAN single point with band energies (162 atoms, 9 k-points, bands at 14 k-points, cell with vacuum): 3.1 min on 16 vCPUs (AMD EPYC).", "r²SCAN single point with band energies, 2 runs (27 atoms, bands at 1 k-point): 8 s (25 k-points) and 8 s (32 k-points) on 4 vCPUs (AMD EPYC).", "HSE06 single point with band energies (27 atoms, 25 k-points, bands at 1 k-point): 18 s on 16 vCPUs (AMD EPYC).", "HSE06 single point (108 atoms, 4 k-points, cell with vacuum): 1.8 h on 16 vCPUs (Intel Xeon).", "Together these used 51 vCPU-hours.", "These runs were for 7 cuts of its faces together."]}}